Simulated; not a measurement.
{"formula": "Sr5CaBr12", "space_group": "C2/m", "property": "refractive index and optical absorption", "method": {"name": "r²SCAN+rVV10 by independent particles, moved to HSE06's gap, without excitons, local fields, phonons or spin–orbit coupling", "program": "dft", "known_error": "In our tests on 54 crystals with direct gaps over 1.2 eV, it missed the refractive index measured below the gap by 3% on average, while Abbe numbers were about a quarter too high, and absorption near the edge was often only half the measured."}, "notes": ["Local fields would lower the index and the absorption most for light polarised perpendicular to its layers. In our tests on four layered semiconductors, that index less the one within the layers was 0.2 to 0.6 too high, so a large birefringence may be half the real one, and a small one many times too small or of the wrong sign.", "The onsets rest on HSE06's gap, which is too narrow in such halides, and leave out excitons, which lower a real edge and so take back part of that error. In our tests on five, that gap lay from 1.5 eV under the measured edge of absorption to 0.3 above it.", "The remaining notes are on the crystal's structure and ground state.", "The gap of a halide in r²SCAN+rVV10 is typically 25 to 35% too narrow, by our tests."], "caution": "Some of these results are doubtful; see the notes after them.", "structure": {"cell": {"a": 7.813, "b": 13.532, "c": 12.4, "beta": 102.13}, "sites": [["Sr", "2a", 0, 0, 0], ["Sr", "4g", 0, 0.3332, 0], ["Sr", "4h", 0, 0.1667, 0.5], ["Ca", "2d", 0, 0.5, 0.5], ["Br", "4i", 0.2221, 0, 0.6249], ["Br", "4i", 0.3759, 0, 0.1283], ["Br", "8j", 0.2014, 0.3402, 0.6248], ["Br", "8j", 0.1229, 0.1668, 0.8692]], "relaxed_in": "r²SCAN+rVV10", "starting_structure": "a calculated one from the Alexandria database"}, "values": {"refractive_index_at_long_wavelengths": 1.74, "electronic_permittivity": 3.03, "refractive_index_at_589_nm": 1.77, "refractive_index_at_589_nm_by_polarisation": {"perpendicular to the ab plane": 1.75, "along b": 1.78, "along a": 1.78}, "birefringence_at_long_wavelengths": 0.035, "birefringence_at_589_nm": 0.037, "abbe_number": 35, "onset_of_direct_absorption_at_1_per_μm_eV": 5.67, "onset_above_band_gap_eV": 0.15, "onset_of_direct_absorption_at_10_per_μm_eV": 6.4, "direct_absorption_at_589_nm_per_μm": 0, "efficiency_of_an_ideal_solar_cell_0.5_μm_thick_by_direct_absorption_percent": 0.0}, "ground_state": {"method": "r²SCAN+rVV10", "program": "dft", "energy_above_hull_meV_per_atom": 53, "magnetic_order": "none"}, "notes_on_the_results": {"notes": ["Every transition is moved up by 0.59 eV, which makes the least direct gap 5.52 eV, as in HSE06. That is also its band gap. The calculated cell is nearly 3 copies of a smaller one, whose bands it folds together, so the least direct gap here may be an indirect gap of that smaller cell.", "The transition across r²SCAN+rVV10's least direct gap, at Γ in this cell's folded zone, is allowed: its Kane energy 2|p|²/m is 2.50 eV, as a mean over polarisations.", "Some polarisation reaches 1 per μm at 5.54 eV, and at 6.00 eV all of them do, a spread of 0.47 eV. The first polarisation lies perpendicular to the ab plane and the last along b, 90° apart.", "Up to 13 eV, the mean ε₂, smoothed by 0.1 eV, has peaks of 4.7 at 7.1 eV, 4.8 at 8.6 eV and 5.1 at 9.6 eV.", "Spin–orbit coupling, which is left out, narrows the band gap by 0.08 eV, and may move the onsets by as much."]}, "run_times": {"this_property": ["HSE06 single point with band energies (18 atoms, 12 k-points, bands at 4 k-points): 25 s on 16 vCPUs (AMD EPYC).", "r²SCAN+rVV10 single point with independent-particle optics (18 atoms, 24 k-points, 12-point k-mesh for the optics, 211 bands, k·p interpolation between the k-points): 4.5 min on 4 vCPUs (Intel Xeon).", "r²SCAN+rVV10 single point with independent-particle optics (18 atoms, 24 k-points, 1 k-point for the optics, 88 empty bands): 62 s on 4 vCPUs (Intel Xeon).", "Together these used 29 vCPU-minutes."]}}